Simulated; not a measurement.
{"formula": "Ba3Ga2N4", "space_group": "C2/c", "property": "electric field gradients and quadrupole couplings", "method": {"name": "r²SCAN", "program": "dft", "known_error": "In our tests on 74 crystals, 83 quadrupole couplings of various elements lay typically 10% from the measured ones, and within 25% four times in five, though small ones can be far off."}, "notes": ["The gradients are for atoms at rest. Vzz is the tensor's principal value of largest size. A coupling is the size of eQVzz/h, for the isotope's tabulated quadrupole moment Q (Stone, IAEA, INDC(NDS)-0833, 2021). A site's number counts its element's sites in the structure's order.", "The remaining notes are on the crystal's structure and ground state.", "The gap in r²SCAN is typically 20 to 30% too narrow, by our tests."], "caution": "Some of these results are doubtful; see the notes after them.", "structure": {"cell": {"a": 12.019, "b": 9.069, "c": 5.94, "beta": 92.98}, "sites": [["Ba", "4e", 0, 0.1056, 0.25], ["Ba", "8f", 0.1267, 0.3654, 0.5727], ["Ga", "8f", 0.2081, 0.1181, 0.9289], ["N", "8f", 0.134, 0.3064, 0.0257], ["N", "8f", 0.1751, 0.0653, 0.6054]], "relaxed_in": "r²SCAN", "starting_structure": "a calculated one from the Alexandria database"}, "values": {"sites": {"Ba1": {"Vzz_1e21_V_per_m2": -24.5, "asymmetry": 0.27, "isotope": "137Ba", "quadrupole_coupling_size_MHz": 140, "highest_NQR_line_MHz": 70.9}, "Ba2": {"Vzz_1e21_V_per_m2": -12.6, "asymmetry": 0.3, "isotope": "137Ba", "quadrupole_coupling_size_MHz": 72.2, "highest_NQR_line_MHz": 36.6}, "Ga": {"Vzz_1e21_V_per_m2": -2.17, "asymmetry": 0.82, "Vzz_axis": "at 40° to its shortest bond (to N)", "isotope": "69Ga", "quadrupole_coupling_size_MHz": 8.99, "highest_NQR_line_MHz": 4.97}, "N1": {"Vzz_1e21_V_per_m2": -3.89, "asymmetry": 0.35, "isotope": "14N", "quadrupole_coupling_size_MHz": 1.92, "highest_NQR_line_MHz": 1.61}, "N2": {"Vzz_1e21_V_per_m2": 4.31, "asymmetry": 0.83, "isotope": "14N", "quadrupole_coupling_size_MHz": 2.13, "highest_NQR_line_MHz": 2.03}}}, "ground_state": {"method": "r²SCAN", "program": "dft", "energy_above_hull_meV_per_atom": 65, "magnetic_order": "none"}, "notes_on_the_results": {"notes": ["By Löwdin's projections, Ga's p orbital along the axis of Vzz holds 0.52 electrons, and the two across it 0.53 each on average. These counts move charge from anions to cations, so they compare only between sites with like neighbours, and to about 0.03 electron. In our tests an imbalance of under 0.2 electron followed the gradient poorly.", "Where the asymmetry is near 1, Vzz's sign and axis say little.", "The remaining notes are on the crystal's structure and ground state.", "The crystal lies 65 meV per atom above another structure of this formula, a measured one (COD 1005032) in space group Pnna."]}, "run_times": {"this_property": ["r²SCAN single point with electric field gradients (18 atoms, 120 k-points): 8 s on 16 vCPUs (AMD EPYC).", "r²SCAN single point (18 atoms, 120 k-points): 13 s on 16 vCPUs (AMD EPYC).", "Together these used 5.6 vCPU-minutes."]}}